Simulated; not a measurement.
{"formula": "ScNiP", "space_group": "Pnma", "property": "surface energy and work function", "of": {"face": "(1 0 0)", "termination": "Sc, with Ni at 0.76 Å beneath it as cut"}, "method": {"name": "r²SCAN on a slab", "program": "dft", "known_error": "In our r²SCAN tests, work functions were 0.2 eV too low on average and up to 0.7 (37 faces of 16 crystals), and five elements' mean surface energies within 21% of measurement; compounds' are untested."}, "notes": ["The slab has no spin, so any moment that Ni would take up at the face is left out.", "The surface stress is rough: in our test on one face of a metal, it went from 0.8 to 1.9 N/m with the mesh and the thickness.", "The cut breaks 22.9 Sc–Ni (2.77 to 2.96 Å), 15.2 Sc–P (2.65 Å), 15.2 Sc–Sc (3.22 to 3.29 Å), 7.6 Ni–Ni (2.71 Å) and 7.6 Ni–P (2.40 Å) bonds per nm², for the two new faces together.", "The slab is bare and stoichiometric. A learned potential (PET-OMat) chose its cut and starting positions, from which r²SCAN relaxed it. A reconstruction may have been missed, and no other thickness was tried."], "caution": "The crystal's structure or ground state is in some doubt; see the notes after the results.", "structure": {"cell": {"a": 6.327, "b": 3.73, "c": 7.034}, "sites": [["Sc", "4c", 0.0198, 0.25, 0.1858], ["Ni", "4c", 0.1401, 0.25, 0.5608], ["P", "4c", 0.2668, 0.25, 0.8826]], "relaxed_in": "r²SCAN", "starting_structure": "a calculated one from the Materials Project", "slab": {"atoms": 24, "thickness_A": 12.7, "surface_cell": {"a": 3.73, "b": 7.03, "gamma": 90.0}}}, "values": {"surface_energy_J_per_m2": 2.0, "work_function_eV": 2.56, "tensile_surface_stress_averaged_over_directions_N_per_m": 0.4, "outer_atoms_move_out_from_slab_middle_A": {"Sc": -0.19}}, "ground_state": {"method": "r²SCAN", "program": "dft", "energy_above_hull_meV_per_atom": 0, "magnetic_order": "none"}, "notes_on_the_results": {"notes": ["The remaining notes are on the crystal's structure and ground state.", "The ground state's bands, in r²SCAN, touch or overlap only slightly, and that functional can close a real gap."]}, "run_times": {"this_property": ["The learned potential PET-OMat, first guess at the structure, which DFT may not use (12 atoms): 7 s on 4 vCPUs (Intel Xeon).", "The learned potential PET-OMat, screening and relaxations of candidate slabs, 3 runs (at most 112 atoms): from 29 s (1 face) to 2.3 min (13 faces) on 16 vCPUs, summing to 4.1 min.", "r²SCAN relaxation in a fixed cell, 3 runs (cell with vacuum, 5 steps): from 25 s (24 atoms, 60 k-points) to 96 s (60 atoms, 24 k-points) on 16 vCPUs (AMD EPYC), summing to 2.6 min.", "r²SCAN single point, 6 runs: from 18 s (12 atoms, 1,350 k-points) to 90 s (60 atoms, 48 k-points, cell with vacuum) on 16 vCPUs (AMD EPYC), summing to 3.7 min.", "Together these used 2.8 vCPU-hours.", "These runs were for 3 cuts of its faces together."]}}